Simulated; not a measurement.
{"formula": "BeInF3", "space_group": "Pnma", "property": "electric field gradients and quadrupole couplings", "method": {"name": "r²SCAN", "program": "dft", "known_error": "In our tests on 74 crystals, 83 quadrupole couplings of various elements lay typically 10% from the measured ones, and within 25% four times in five, though small ones can be far off."}, "notes": ["The gradients are for atoms at rest. Vzz is the tensor's principal value of largest size. A coupling is the size of eQVzz/h, for the isotope's tabulated quadrupole moment Q (Stone, IAEA, INDC(NDS)-0833, 2021). A site's number counts its element's sites in the structure's order.", "Spin–orbit coupling is left out, which can move the gradients at and beside In. In our tests it moved some heavy elements' by next to nothing, and Bi's in Bi₂Se₃ by over half.", "The remaining notes are on the crystal's structure and ground state.", "The gap of a halide in r²SCAN is typically 25 to 35% too narrow, by our tests."], "caution": "Some of these results are doubtful; see the notes after them.", "structure": {"cell": {"a": 4.67, "b": 11.268, "c": 5.527}, "sites": [["Be", "4c", 0.0487, 0.25, 0.4164], ["In", "4a", 0, 0, 0], ["F", "4c", 0.3782, 0.25, 0.3358], ["F", "8d", 0.0123, 0.634, 0.4553]], "relaxed_in": "r²SCAN", "starting_structure": "a calculated one from the Alexandria database"}, "values": {"sites": {"Be": {"Vzz_1e21_V_per_m2": -0.39, "asymmetry": 0.64, "isotope": "9Be", "quadrupole_coupling_size_MHz": 0.503, "highest_NQR_line_MHz": 0.268}, "In": {"Vzz_1e21_V_per_m2": 2.88, "asymmetry": 0.94, "Vzz_axis": "at 80° to its shortest bond (to F)", "isotope": "115In", "quadrupole_coupling_size_MHz": 53.8, "highest_NQR_line_MHz": 8.3}, "F1": {"Vzz_1e21_V_per_m2": 8.12, "asymmetry": 0.18}, "F2": {"Vzz_1e21_V_per_m2": 5.39, "asymmetry": 0.2}}}, "ground_state": {"method": "r²SCAN", "program": "dft", "energy_above_hull_meV_per_atom": 72, "magnetic_order": "none"}, "notes_on_the_results": {"notes": ["By Löwdin's projections, In's p orbital along the axis of Vzz holds 0.17 electrons, and the two across it 0.20 each on average. These counts move charge from anions to cations, so they compare only between sites with like neighbours, and to about 0.03 electron. In our tests an imbalance of under 0.2 electron followed the gradient poorly.", "Where the asymmetry is near 1, Vzz's sign and axis say little."]}, "run_times": {"this_property": ["r²SCAN single point with electric field gradients (20 atoms, 144 k-points): 11 s on 4 vCPUs (AMD EPYC).", "r²SCAN single point (20 atoms, 144 k-points): 16 s on 4 vCPUs (AMD EPYC).", "Together these used 1.8 vCPU-minutes."]}}